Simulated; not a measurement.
{"formula": "Lu5Ni2In4", "space_group": "Pbam", "property": "orbital make-up of the electronic states", "method": {"name": "r²SCAN, with Löwdin's projections of the states", "program": "our DFT code", "known_error": "In our tests on 61 crystals, our DFT code and VASP agreed within 0.05 eV on a centre and 1 point on a share nine times in ten, but another choice of orbitals often changes a share by 10 to 60% of itself, and typically moves a centre by 0.1 eV, or by 0.3 for an early metal's d and 0.7 for a metal's p."}, "notes": ["Our DFT code projects the states on free atoms' orbitals, made orthogonal by Löwdin's method, and our own script averages over energy, so counts and shares are approximate.", "A shell's centre is the mean energy of the middle 80% of its filled states, over all its element's atoms, and its marks are the means around their 10% and 90% points. Its count includes its share of the bonds, so a formally empty shell has one too.", "Energies are from the Fermi level, and states are counted down to −12 eV, or −17 for Lu 5d, In 5s and In 5p. A shell may have gaps between its marks, so its centre is a mean and needn't be a level. Weight in a distant band can pull a mark far out, and the centre too.", "Densities of states are of both spins, and are converged to about 5%, except beside narrow peaks and in dips. Those at the Fermi level are averaged over about 0.1 eV, so beside a steep edge they take in its tail.", "The rest of the states lies in shells that aren't named, such as most elements' outer s, or in no orbital, as between the atoms. Most metals' empty p shells aren't projected on, so their neighbours' counts and shares take in part of that weight.", "The d shell of Lu is wide enough to take in part of the neighbours' states, so its weight in the filled states and at the Fermi level can be too high.", "r²SCAN puts Lu's filled 4f levels too high, so their centre is too shallow.", "These states are calculated without spin–orbit coupling, which would split In 5p and Lu 4f."], "values": {"filled_shells": {"Lu 5d": {"electrons_per_atom": 2.2, "centre_eV": -2.33, "lower_mark_eV": -5.8, "upper_mark_eV": -0.4}, "Lu 4f": {"electrons_per_atom": 14.0, "centre_eV": -5.08, "lower_mark_eV": -5.4, "upper_mark_eV": -5.0}, "Ni 3d": {"electrons_per_atom": 8.9, "centre_eV": -2.01, "lower_mark_eV": -2.7, "upper_mark_eV": -1.3}, "In 5s": {"electrons_per_atom": 1.1, "centre_eV": -6.08, "lower_mark_eV": -8.0, "upper_mark_eV": -2.8}, "In 5p": {"electrons_per_atom": 2.3, "centre_eV": -2.55, "lower_mark_eV": -5.9, "upper_mark_eV": -0.6}}, "states_at_the_fermi_level_per_eV_per_atom": 0.51, "mean_states_per_eV_per_atom_in_ranges_from_the_fermi_level": {"−1.5 to 0 eV": 0.66, "−0.3 to 0 eV": 0.41, "0 to 0.3 eV": 0.52, "0 to 1.5 eV": 0.55}, "shares_at_the_fermi_level_percent": {"Lu 5d": 55, "In 5p": 24, "Ni 3d": 10, "In 5s": 2, "the rest": 10}, "states_at_the_fermi_level_per_eV_per_atom_of_its_element": {"Lu 5d": 0.62, "Lu 4f": 0.002, "Ni 3d": 0.27, "In 5s": 0.031, "In 5p": 0.33}}, "structure": {"cell": {"a": 7.794, "b": 17.538, "c": 3.505}, "sites": [["Lu", "2a", 0, 0, 0], ["Lu", "4g", 0.1174, 0.4123, 0], ["Lu", "4g", 0.2474, 0.2212, 0], ["Ni", "4h", 0.029, 0.3041, 0.5], ["In", "4h", 0.0734, 0.848, 0.5], ["In", "4h", 0.2054, 0.5687, 0.5]], "relaxed_in": "r²SCAN", "starting_structure": "a calculated one from the Materials Project"}, "ground_state": {"method": "r²SCAN", "program": "our DFT code", "energy_above_hull_meV_per_atom": 0, "magnetic_order": "none"}, "notes_on_the_results": {"notes": ["Within 1.5 eV of the Fermi level the density of states, per eV and atom and averaged over about 0.1 eV, is highest (1.12) at −1.35 eV. Within 1.5 eV of the Fermi level it is lowest (0.38) at −0.20 eV."]}, "run_times": {"this_property": ["Our DFT code, r²SCAN single point with density of states (22 atoms, 150 k-points, 684-point k-mesh for the density of states): 3.4 min on 16 vCPUs (AMD EPYC)."]}}